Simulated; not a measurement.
{"formula": "Ba3In3Sn8", "space_group": "Immm", "property": "relaxed structure and formation energy", "method": {"name": "r²SCAN", "program": "dft", "known_error": "On alloys and other crystals with few anions or none in our tests, it missed measured formation enthalpies by 0.05 eV per atom and volumes by 1.5% on average. Its competing phases and elements may have used any of our builds. Put on one zero, their energies agreed within 0.13 meV per atom in nine of ten, but about one magnetic run in fifty ended in another state."}, "notes": ["The values with spin–orbit coupling rest on a further run, with no atom moved. All the others leave it out.", "The hull is built from a list of measured and predicted phases of these elements, in the same method. Most of those were relaxed by a learned potential and then loosely by DFT, which in a few left the potential's cell as it was.", "The states at the Fermi level are averaged over about 0.1 eV.", "A label such as Ba1 counts that element's sites, in the structure's order.", "The formation energy is relative to bcc Ba, tetragonal In and grey Sn.", "Our list of phases has no other structure of this formula, so none was compared.", "r²SCAN puts grey tin, the reference for Sn, about 0.1 eV per atom too far below white tin, the metal (against the real difference in Mehl et al., arXiv:2010.07168). So a metal's formation energy can be about 0.1 eV too high for each Sn atom, as our fit to measured intermetallics also finds, with a wide scatter. That changes its energy above the hull only where elemental Sn is a competing phase."], "structure": {"cell": {"a": 5.196, "b": 11.633, "c": 14.73}, "sites": [["Ba", "2a", 0, 0, 0], ["Ba", "4i", 0, 0, 0.3061], ["In", "2d", 0.5, 0, 0.5], ["In", "4h", 0, 0.1868, 0.5], ["Sn", "8l", 0, 0.2773, 0.1489], ["Sn", "8l", 0, 0.3612, 0.3467]], "relaxed_in": "r²SCAN", "before_relaxation": {"source": "a calculated one from the Alexandria database", "space_group": "Immm", "cell": {"a": 5.317, "b": 11.926, "c": 14.212}, "sites": [["Ba", "2a", 0, 0, 0], ["Ba", "4i", 0, 0, 0.304], ["In", "2d", 0.5, 0, 0.5], ["In", "4h", 0, 0.1816, 0.5], ["Sn", "8l", 0, 0.2726, 0.1468], ["Sn", "8l", 0, 0.366, 0.3479]]}}, "values": {"formation_energy_eV_per_atom": -0.382, "energy_above_hull_meV_per_atom": 91, "cohesive_energy_eV_per_atom": 3.2, "band_gap_eV": 0.0, "states_at_fermi_level_per_eV_per_atom": 0.37, "unenhanced_sommerfeld_coefficient_mJ_per_K2_per_mol_of_atoms": 0.88, "density_g_per_cm3": 6.36, "volume_Å3_per_atom": 31.8, "magnetic_order": "none", "formation_energy_with_spin_orbit_eV_per_atom": -0.383, "band_gap_with_spin_orbit_eV": 0.0, "states_at_fermi_level_with_spin_orbit_per_eV_per_atom": 0.38, "dimensions_of_bonding": 3, "is_polar": false, "nearest_neighbours_Å": {"In–Sn": 3.04, "Sn–Sn": 3.06, "In–In": 3.39, "Ba–In": 3.59, "Ba–Sn": 3.73}, "neighbours": {"Ba1": "12 Sn (8 at 3.80 and 4 at 3.90 Å), 4 In at 4.47 Å and 2 Ba at 4.51 Å", "Ba2": "4 In (2 at 3.59 and 2 at 3.86 Å), 12 Sn at 3.73 to 4.24 Å and 1 Ba at 4.51 Å", "In1": "4 In at 3.39 Å, 4 Sn at 3.40 Å and 4 Ba at 3.86 Å [cuboctahedron]", "In2": "6 Sn (2 at 3.04 and 4 at 3.43 Å), 2 In at 3.39 Å and 2 Ba at 3.59 Å", "Sn1": "3 Sn (2 at 3.06 and 1 at 3.07 Å), 3 In (1 at 3.40 and 2 at 3.43 Å) and 4 Ba (2 at 3.73, 1 at 3.90 and 1 at 3.97 Å)", "Sn2": "1 In at 3.04 Å, 4 Sn (2 at 3.06, 1 at 3.07 and 1 at 3.23 Å) and 4 Ba at 3.80 Å [1 more Ba at 4.24 Å]"}, "lowest_mixture_of_other_formulas": [{"formula": "BaSn2", "space_group": "P-3m1", "share_of_atoms": 0.482, "formation_energy_eV_per_atom": -0.696, "structure_is_from": "the Materials Project"}, {"formula": "BaIn4", "space_group": "I4/mmm", "share_of_atoms": 0.268, "formation_energy_eV_per_atom": -0.513, "structure_is_from": "the Materials Project"}, {"formula": "Sn", "share_of_atoms": 0.25}], "energy_above_that_mixture_meV_per_atom": 91}, "notes_on_the_results": {"notes": ["DFT reaches this structure both by itself and after a learned potential has taken the relaxation's first steps. No distortion of lower symmetry was looked for, except any that an order of spins or orbitals brings, so the crystal may be unstable against one.", "No moments survive from a start with parallel spins."]}, "run_times": {"relaxation_and_ground_state": ["The learned potential PET-MAD, first guess at the structure, which DFT may not use (14 atoms): 13 s on 4 vCPUs (Intel Xeon).", "r²SCAN single point, 3 runs (14 atoms): from 10 s (81 k-points, light settings) to 21 s (24 k-points, spin-polarised) on 4 vCPUs (AMD EPYC), summing to 51 s.", "r²SCAN single point, 2 runs (14 atoms): 10 s (81 k-points, spin-polarised, light settings) and 15 s (288 k-points) on 16 vCPUs (AMD EPYC).", "r²SCAN relaxation, 4 runs (14 atoms): from 13 s (45 k-points, 8 steps) to 36 s (288 k-points, 7 steps) on 16 vCPUs, summing to 88 s.", "r²SCAN single point with band energies (14 atoms, 135 k-points, bands at 101 k-points): 21 s on 16 vCPUs (Intel Xeon).", "r²SCAN single point with density of states (14 atoms, 60 k-points, 480-point k-mesh for the density of states): 21 s on 16 vCPUs (Intel Xeon).", "r²SCAN+SOC single point with density of states (14 atoms, 60 k-points, 480-point k-mesh for the density of states): 54 s on 16 vCPUs (AMD EPYC).", "Together these used 60 vCPU-minutes."]}}